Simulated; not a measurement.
{"material": "amorphous Si₈₁Sr₁₉ oxynitride with 38% N", "nominal_atomic_percent": {"N": 22.93, "O": 37.41, "Si": 32.13, "Sr": 7.54}, "how_its_cells_were_made": "The learned potential PET-MAD-S 1.6 cooled 6 melts of about 98 atoms (starting temperature 3800 to 4400 K) at 83 to 97 K/ps, with its pressure corrected to DFT's, to 45% of their starting temperature, and then to 300 K in a few ps. VASP, in r²SCAN+rVV10 without spin, then relaxed each glass's atoms and volume at 0 K. Springs kept the hot anions from pairing. So fast a quench leaves more disorder than a real glass has, and the composition may really crystallise or unmix.", "cell": "Number 1 of 6. One cell's values scatter about the glass's.", "atoms_in_the_cell": {"N": 22, "O": 36, "Si": 31, "Sr": 7}, "structure": {"method": "A learned potential's quench, last relaxed in r²SCAN+rVV10 by our DFT code.", "cubic_cell_side_angstrom": 10.84, "positions_angstrom": {"N": [[3.23, 3.88, 9.72], [5.98, 3.11, 10.62], [9.12, 3.75, 7.59], [5.72, 9.97, 0.66], [1.34, 7.43, 5.92], [2.08, 7.74, 0.78], [2.14, 1.42, 9.54], [0.06, 5.56, 1.14], [7.57, 0.88, 10.18], [3.16, 5.75, 7.6], [4.87, 0.8, 9.37], [2.41, 5.21, 4.7], [4.83, 4.79, 3.07], [3.81, 2.87, 7.45], [4.8, 5.51, 0.45], [0.82, 10.19, 7.7], [0.49, 3.59, 3.26], [10.57, 5.27, 5.72], [3.33, 8.56, 7.21], [2.36, 5.06, 1.78], [3.47, 7.99, 4.01], [8.88, 9.71, 8.41]], "O": [[5.52, 4.91, 8.58], [10.36, 0.67, 1.96], [9.53, 7.43, 4.57], [6.82, 2.42, 8.25], [9.29, 7.47, 1.91], [8.69, 6.08, 10.48], [5.38, 1.08, 6.16], [8.46, 1.38, 6.62], [9.75, 10.09, 5.82], [1.1, 7.06, 3.18], [5.67, 9.02, 8.9], [1.59, 7.57, 8.86], [2.59, 10.49, 2.76], [5.64, 7.07, 7.32], [3.44, 2.84, 1.2], [3.44, 9.35, 9.99], [9.05, 9.59, 3.18], [8.42, 4.83, 1.91], [7.54, 0.59, 2.07], [1.05, 4.12, 8.04], [3.23, 0.31, 7.36], [8.65, 9.77, 0.25], [9.93, 7.78, 7.1], [0.66, 3.05, 5.81], [1.0, 9.76, 10.3], [4.72, 10.4, 4.14], [4.14, 2.93, 4.81], [7.26, 10.66, 4.83], [10.26, 0.84, 9.66], [4.97, 5.14, 5.77], [2.22, 10.18, 5.24], [5.78, 9.36, 6.35], [9.21, 1.18, 4.14], [7.13, 7.52, 3.42], [6.62, 3.27, 5.98], [0.93, 3.03, 0.55]], "Si": [[5.0, 8.56, 7.47], [4.83, 5.67, 7.32], [0.89, 0.21, 9.28], [2.4, 2.77, 10.7], [3.97, 4.62, 1.62], [4.97, 4.37, 10.09], [1.46, 6.47, 1.6], [3.54, 1.43, 8.47], [0.86, 4.34, 4.69], [9.25, 5.99, 1.16], [2.7, 4.16, 8.13], [5.76, 10.6, 5.37], [2.07, 8.48, 10.17], [2.2, 6.96, 4.42], [2.32, 9.95, 6.86], [10.08, 9.46, 7.32], [10.51, 6.97, 5.79], [9.03, 0.34, 2.73], [8.91, 10.73, 9.68], [7.27, 10.62, 0.64], [10.65, 4.0, 6.93], [2.28, 7.22, 7.41], [8.64, 8.0, 3.31], [8.65, 0.37, 5.43], [6.25, 1.82, 9.62], [7.84, 2.81, 7.08], [5.01, 2.65, 6.18], [3.99, 4.58, 4.5], [0.88, 4.17, 1.76], [3.21, 9.64, 3.99], [4.92, 10.02, 10.0]], "Sr": [[7.9, 7.44, 8.81], [0.44, 9.32, 1.82], [5.05, 7.54, 1.96], [7.24, 5.04, 3.91], [4.8, 1.16, 2.16], [0.95, 1.3, 3.97], [8.65, 3.57, 10.4]]}}, "density": {"method": "The volume that VASP's r²SCAN+rVV10 gave after the learned potential's quench.", "known_error": "It was 4% from the measured density (root mean square) in 45 oxide glasses and dense films.", "g_per_cm3": 3.09}, "thermal_conductivity": {"method": "Calculated by the harmonic theory of Allen and Feldman, in r²SCAN+rVV10 without spin, by our plane-wave PAW DFT code. That relaxed the cell's atoms again at its volume, to 0.003 eV/Å, and found its force constants by perturbation theory, at 500 eV and Γ. They were interpolated to 4×4×4 wavevectors, with the long-ranged forces of the Born charges. A mode's diffusivity sums its couplings to the others by the heat flux, and we gave that sum's delta function a Gaussian's standard deviation of 1.6 meV, which is four spacings of the lower half of the modes. The modes have Bose–Einstein statistics, and the structure is frozen at every temperature. Anharmonicity, the long free paths of sound waves, any electrons' heat and a film's interfaces are left out.", "known_error": "It usually reads low, and it failed its check on films. For about 55 bulk oxide glasses at room temperature, it gave a median 0.8 of the measured value, and 0.65 to 1.1 for eight in ten. About a quarter of those were measured as diffusivities, which we multiplied by our own heat capacities. For 19 oxide and nitride films the median was 0.8 too, but that range was 0.5 to 1.6, and it predicted the changes between one laboratory's films no better than assuming none. In–Zn and In–Ga–Zn oxides read 0.45 to 0.75, and no oxide of Hf or Zr could be checked. Other temperatures are nearly unchecked, and the cold values can be much lower still, as Si₃N₄'s was at 100 K.", "at_300_k_w_per_m_k": 0.888, "along_x_y_and_z_at_300_k_w_per_m_k": [0.831, 0.911, 0.922], "by_temperature_w_per_m_k": {"100 K": 0.398, "150 K": 0.581, "200 K": 0.715, "250 K": 0.814, "300 K": 0.888, "400 K": 0.988, "500 K": 1.05, "600 K": 1.09}}, "dielectric_response": {"method": "Perturbation theory in r²SCAN+rVV10 by our DFT code, on a shifted 2×2×2 mesh, with the ions' part from the harmonic modes at Γ. One soft mode can dominate that part in a cell.", "known_error": "These weren't themselves checked against measurements. In 356 oxide cells both constants were a median 2% above those of a method in VASP, whose static constant erred by about 25% against measured oxides. That one was 1.6 to 1.8 times too high for five of nine films with much La or Zr, and only 0.4 to 0.6 of the four highest measured constants, those of Nb₂O₅, SrTa₂O₆, LaLuO₃ and a bismuth borate.", "electronic_dielectric_constant": 3.0, "static_dielectric_constant": 8.1, "mean_born_charges_e": {"N": -2.18, "O": -1.87, "Si": 3.15, "Sr": 2.49}}, "run_times": ["r²SCAN+rVV10 relaxation, perturbation theory with a field and Allen–Feldman sums in our DFT code (96 atoms): 398 s on 16 vCPUs (AMD EPYC)."]}